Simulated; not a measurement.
{"formula": "Zn2SeS", "space_group": "P-4m2", "property": "point defect", "of": {"defect": "Se on S's site"}, "method": {"name": "HSE06 supercell at one k-point, with the atoms held where r²SCAN left them after a search in PBEsol, and corrected for its size", "program": "VASP 6.6.1, with our DFT code for the band gap and the permittivities, and pydefect 0.10.1 for the correction", "known_error": "This sort of defect wasn't checked systematically, but donors' levels deeper than 0.1 eV were 0.3 eV from measured ones on average, and anion vacancies' 0.5 eV."}, "notes": ["VASP then ran HSE06 on one of the defect's structures and on the perfect cell, with the atoms held. Those are the states that were stable in r²SCAN or might become so, and the hybrid hasn't tested any other charge. The valence-band top is the perfect cell's highest level, moved by r²SCAN's step from its k-point to the true top, and the gap of 2.8 eV is HSE06's by our DFT code.", "An electron that might trap itself beside it wasn't sought. Only the nearest neighbours are listed, so longer bonds may be left out.", "The remaining notes are on the crystal's structure and ground state.", "The gap in r²SCAN is typically 20 to 30% too narrow, by our tests."], "caution": "Some of these results are doubtful; see the notes after them.", "values": {"host_band_gap_eV": 2.76, "stable_charges": [0], "transition_levels": []}, "structure": {"cell": {"a": 3.909, "c": 5.527}, "sites": [["Zn", "2g", 0, 0.5, 0.2629], ["Se", "1a", 0, 0, 0], ["S", "1c", 0.5, 0.5, 0.5]], "relaxed_in": "r²SCAN", "starting_structure": "a calculated one from the Materials Project"}, "ground_state": {"method": "r²SCAN", "program": "our DFT code", "energy_above_hull_meV_per_atom": 10, "magnetic_order": "none"}, "notes_on_the_results": {"notes": ["Charges from +2 to −2 were calculated, in a supercell of 48 atoms whose images lie 10.3 Å apart. There, at one mean-value k-point, away from Γ, VASP relaxed 15 defect structures with PBEsol, and then, with r²SCAN, the best at each charge that the defect held. A relaxation stops, often at its first step in the second functional, once it is predicted to gain under 4 meV more in the first or 8 meV in the second, and that gain is counted. One that runs out of steps may have up to 50 meV left. The size correction (after Kumagai and Oba) uses a static permittivity of 9.0.", "The defect is neutral at every Fermi level, with no level found in the gap. No positive state was found to be stable in the gap. No negative state was found to be stable in the gap.", "Counting from the valence-band top, the study from r²SCAN's energies, in the same gap, has no level in the gap.", "At a charge of 0, it has 4 Zn at 2.44 Å, where S had 4 Zn at 2.35 Å.", "HSE06 often makes so wide a gap too narrow, by a few tenths of an eV or, in the widest, by over 2 eV, so levels may lie further from one edge or both than is given, and one just inside the true gap may be missed."]}, "run_times": {"this_property": ["Our DFT code, r²SCAN single point (4 atoms, 96 k-points): 10 s on 4 vCPUs (AMD EPYC 7R43).", "Our DFT code, HSE06 single point (4 atoms, 108 k-points): 9 s on 16 vCPUs (Intel Xeon).", "Our DFT code, r²SCAN single point with band energies (4 atoms, 216 k-points, bands at 4 k-points): 4 s on 4 vCPUs (AMD EPYC 9R45).", "Our DFT code, r²SCAN DFPT Γ-point phonons, permittivity and Born charges with their ground state (4 atoms, 245 k-points, further k-points of its own for the field's response): 20 s on 4 vCPUs (AMD EPYC 9R45).", "pydefect, finite-size charge corrections, 13 runs: 2 s each on 4 vCPUs, summing to 26 s.", "Its runs, timed or not, include those on the perfect crystal, and the semilocal search for the defect's structures."]}}